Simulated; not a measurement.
{"formula": "GaPSeS3", "space_group": "P1", "property": "point defect", "of": {"defect": "Mg on Ga's site"}, "method": {"name": "DD-RSH-CAM supercell at one k-point, with the atoms held where r²SCAN left them after a search in PBEsol, and corrected for its size", "program": "VASP 6.6.1, with our DFT code for the band gap and the permittivities, and pydefect 0.10.1 for the correction", "known_error": "Four deep acceptors' levels were 0.4 to 1.2 eV deeper than measured."}, "notes": ["Charges from +3 to −1 were calculated, in a supercell of 48 atoms whose images lie 11.2 Å apart. There, at one mean-value k-point, away from Γ, VASP relaxed 19 defect structures with PBEsol, and then, with r²SCAN, the best at each charge that the defect held. A relaxation stops, often at its first step in the second functional, once it is predicted to gain under 4 meV more in the first or 8 meV in the second, and that gain is counted. One that runs out of steps may have up to 50 meV left. The size correction (after Kumagai and Oba) uses a static permittivity of 7.6 to 9.2 by axis.", "Only the nearest neighbours are listed, so longer bonds may be left out.", "The remaining notes are on the crystal's structure and ground state.", "The gap in r²SCAN is typically 20 to 30% too narrow, by our tests."], "values": {"host_band_gap_eV": 3.67, "stable_charges": [0, -1], "further_charges_may_be_stable": true, "transition_levels": [{"charges": "0/-1", "above_valence_band_eV": 0.73, "below_conduction_band_eV": 2.94}]}, "structure": {"cell": {"a": 5.611, "b": 5.718, "c": 5.937, "alpha": 117.49, "beta": 118.06, "gamma": 90.1}, "sites": [["Ga", "1a", 0, 0, 0], ["P", "1a", 0.2567, 0.7616, 0.5057], ["Se", "1a", 0.8854, 0.4092, 0.2509], ["S", "1a", 0.1543, 0.0935, 0.7446], ["S", "1a", 0.3552, 0.8577, 0.2605], ["S", "1a", 0.5937, 0.6569, 0.7444]], "relaxed_in": "r²SCAN", "starting_structure": "a calculated one from the Open Quantum Materials Database"}, "ground_state": {"method": "r²SCAN", "program": "our DFT code", "energy_above_hull_meV_per_atom": 3, "magnetic_order": "none"}, "notes_on_the_results": {"notes": ["VASP then ran DD-RSH-CAM on two of the defect's structures and on the perfect cell, with the atoms held. Those are the states that were stable in r²SCAN or might become so, and the hybrid hasn't tested any other charge. The valence-band top is the perfect cell's highest level, moved by r²SCAN's step from its k-point to the true top, and the gap of 3.7 eV is DD-RSH-CAM's by our DFT code. DD-RSH-CAM's share of exact exchange falls from 100% at short range to 18% at long range, which is the inverse of the crystal's electronic permittivity, and is half way between at 0.4 Å.", "As the Fermi level rises through the gap, the defect's charge goes from 0 to −1. (0/−1) lies 0.73 eV above the valence-band top and 2.94 eV below the conduction-band bottom. No positive state was found to be stable in the gap (but no starting structure put a second hole into the first one's distortion).", "Counting from the valence-band top, the study from r²SCAN's energies, in HSE06's gap of 3.1 eV, has (0/−1) at 0.74 eV. That puts (0/−1) 2.40 eV below HSE06's conduction-band bottom. That study's energy at a charge of 0 isn't plain r²SCAN's, whose self-interaction tends to spread a carrier. The trapped hole's energy is taken from its orbital, as calculated in the same structure without that carrier.", "At a charge of −1, it has 3 S at 2.43 Å and 1 Se at 2.55 Å, where Ga had 3 S at 2.31 Å and 1 Se at 2.41 Å. At a charge of 0, with one unpaired electron and 71% of the atoms' spin on one Se, it has 3 S at 2.42 Å and 1 Se at 2.70 Å, where Ga had 3 S at 2.31 Å and 1 Se at 2.41 Å.", "With self-interaction taken out, the study in r²SCAN traps a hole 0.74 eV from the valence-band top, at a charge of 0. Methods can differ by half an eV or more on such a carrier, even on one structure."]}, "run_times": {"this_property": ["Our DFT code, r²SCAN DFPT permittivity and Born charges with their ground state (6 atoms, 120 k-points, further k-points of its own for the field's response): 13 s on 16 vCPUs (AMD EPYC).", "Our DFT code, RPA@r²SCAN dielectric matrix at one q-point with its ground state (6 atoms, 4 k-points, 1,285 empty bands, 150 eV screening cutoff): 20 s on 16 vCPUs (Intel Xeon).", "Our DFT code, DD-RSH-CAM single point (6 atoms, 4×4×4 k-mesh): 51 s on 16 vCPUs (Intel Xeon).", "Our DFT code, DD-RSH-CAM's screened stand-in single point with band energies (6 atoms, 4×4×4 k-mesh, bands at 2 k-points): 59 s on 16 vCPUs (Intel Xeon).", "Our DFT code, r²SCAN single point (6 atoms, 4×4×4 k-mesh): 14 s on 4 vCPUs (Intel Xeon).", "Our DFT code, HSE06 single point with band energies (6 atoms, 4×4×4 k-mesh, bands at 2 k-points): 35 s on 16 vCPUs (AMD EPYC).", "Our DFT code, r²SCAN single point with band energies (6 atoms, 5×5×5 k-mesh, bands at 4 k-points): 23 s on 4 vCPUs (Intel Xeon).", "Our DFT code, r²SCAN DFPT Γ-point phonons, permittivity and Born charges with their ground state (6 atoms, 120 k-points, further k-points of its own for the field's response): 30 s on 16 vCPUs (AMD EPYC).", "pydefect, finite-size charge corrections, 29 runs: 2 to 4 s each on 4 vCPUs, summing to 82 s.", "Its runs, timed or not, include those on the perfect crystal, and the semilocal search for the defect's structures."]}}